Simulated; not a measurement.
{"formula": "CaPdCd2", "space_group": "Pnma", "property": "relaxed structure and formation energy", "method": {"name": "r²SCAN", "program": "dft", "known_error": "On alloys and other crystals with few anions or none in our tests, it missed measured formation enthalpies by 0.05 eV per atom and volumes by 1.5% on average. Its competing phases and elements may have used any of our builds. Put on one zero, their energies agreed within 0.13 meV per atom in nine of ten, but about one magnetic run in fifty ended in another state."}, "notes": ["A learned potential took the relaxation's first steps, and DFT finished it. No distortion of lower symmetry was looked for, except any that an order of spins or orbitals brings, so the crystal may be unstable against one.", "The hull is built from a list of measured and predicted phases of these elements, in the same method. Most of those were relaxed by a learned potential and then loosely by DFT, which in a few left the potential's cell as it was.", "In our tests the cohesive energies of 22 transition metals missed by 0.4 eV per atom on average, and a compound carries its elements' errors in proportion.", "The states at the Fermi level are averaged over about 0.1 eV.", "The formation energy is relative to fcc Ca, fcc Pd (ferromagnetic in r²SCAN, unlike the real metal; the moments lower that metal by about 10 meV per Pd atom) and hcp Cd."], "structure": {"cell": {"a": 7.958, "b": 8.117, "c": 5.533}, "sites": [["Ca", "4c", 0.0344, 0.25, 0.1008], ["Pd", "4c", 0.3788, 0.25, 0.882], ["Cd", "8d", 0.1724, 0.0555, 0.5944]], "relaxed_in": "r²SCAN", "before_relaxation": {"source": "a calculated one from the Materials Project", "space_group": "Pnma", "cell": {"a": 8.032, "b": 8.072, "c": 5.554}, "sites": [["Ca", "4c", 0.0348, 0.25, 0.101], ["Pd", "4c", 0.38, 0.25, 0.8808], ["Cd", "8d", 0.1728, 0.0551, 0.5952]]}}, "values": {"formation_energy_eV_per_atom": -0.527, "energy_above_hull_meV_per_atom": 0, "cohesive_energy_eV_per_atom": 2.61, "band_gap_eV": 0.0, "states_at_fermi_level_per_eV_per_atom": 0.48, "unenhanced_sommerfeld_coefficient_mJ_per_K2_per_mol_of_atoms": 1.13, "density_g_per_cm3": 6.9, "volume_Å3_per_atom": 22.34, "magnetic_order": "none", "dimensions_of_bonding": 3, "is_polar": false, "nearest_neighbours_Å": {"Pd–Cd": 2.77, "Ca–Pd": 2.94}, "neighbours": {"Ca": "3 Pd (1 at 2.94, 1 at 3.00 and 1 at 3.12 Å) and 10 Cd at 3.34 to 3.46 Å", "Pd": "6 Cd (2 at 2.77, 2 at 2.78 and 2 at 2.82 Å) and 3 Ca (1 at 2.94, 1 at 3.00 and 1 at 3.12 Å)", "Cd": "3 Pd (1 at 2.77, 1 at 2.78 and 1 at 2.82 Å), 4 Cd (1 at 3.07 and 3 at 3.16 Å) and 5 Ca at 3.34 to 3.46 Å [distorted anticuboctahedron]"}, "lowest_mixture_of_other_formulas": [{"formula": "Ca2Pd2Cd3", "space_group": "C2/m", "share_of_atoms": 0.717, "formation_energy_eV_per_atom": -0.569, "structure_is_from": "Alexandria"}, {"formula": "Ca6PdCd32", "space_group": "Pm-3", "share_of_atoms": 0.16, "formation_energy_eV_per_atom": -0.261, "structure_is_by_analogy": true}, {"formula": "CaPd2Cd3", "space_group": "P6/mmm", "share_of_atoms": 0.123, "formation_energy_eV_per_atom": -0.507, "structure_is_from": "Alexandria"}], "energy_above_that_mixture_meV_per_atom": -15}, "notes_on_the_results": {"notes": ["Another structure of this formula, one built by analogy with a form of SrPdCd₂, in space group Cmcm, lies 4 meV per atom below the crystal, which counts as a tie, and has nearly the same volume.", "The relaxed crystal is itself among the listed phases, one from the Materials Project, and the Materials Project or the COD lists a sample in its space group.", "No lower state came from starting with parallel spins."]}, "run_times": {"relaxation_and_ground_state": ["r²SCAN single point (16 atoms, 24 k-points, spin-polarised): 3 s on one H100 GPU.", "r²SCAN single point, 2 runs (16 atoms): 15 s (90 k-points, spin-polarised, light settings) and 16 s (250 k-points) on 16 vCPUs (AMD EPYC).", "r²SCAN single point, 2 runs (16 atoms, 90 k-points, light settings): 19 s and 20 s (spin-polarised) on 4 vCPUs (Intel Xeon 6975P-C).", "r²SCAN relaxation (16 atoms, 120 k-points, 4 steps): 38 s on 4 vCPUs (Intel Xeon 6975P-C).", "r²SCAN single point with band energies (16 atoms, 128 k-points, bands at 132 k-points): 93 s on 4 vCPUs (Intel Xeon 6975P-C).", "Together these used 20 vCPU-minutes and 3 s of an H100."]}}